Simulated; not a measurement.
{"material": "amorphous Si₇₁P₁₈Ge₁₁ oxide", "nominal_atomic_percent": {"Ge": 3.56, "O": 67.64, "P": 5.83, "Si": 22.98}, "how_its_cells_were_made": "The learned potential PET-MAD-S 1.6 cooled 6 melts of about 101 atoms (starting temperature 4100 to 4500 K) at 89 to 99 K/ps, with its pressure corrected to DFT's, to 45% of their starting temperature, and then to 300 K in a few ps. VASP, in r²SCAN+rVV10 without spin, then relaxed each glass's atoms and volume at 0 K. Springs kept the hot anions from pairing. So fast a quench leaves more disorder than a real glass has, and the composition may really crystallise or unmix.", "cell": "Number 4 of 6. One cell's values scatter about the glass's.", "atoms_in_the_cell": {"Ge": 3, "O": 67, "P": 6, "Si": 23}, "structure": {"method": "A learned potential's quench, last relaxed in r²SCAN+rVV10 by our DFT code.", "cubic_cell_side_angstrom": 11.428, "positions_angstrom": {"Ge": [[2.36, 3.48, 1.23], [9.3, 11.41, 8.14], [9.04, 3.82, 0.42]], "O": [[5.43, 2.74, 2.01], [4.75, 0.65, 9.24], [1.73, 0.15, 3.74], [9.13, 2.61, 10.6], [0.31, 3.42, 3.65], [10.01, 3.42, 1.82], [9.3, 10.75, 9.74], [7.7, 2.7, 3.33], [1.93, 9.24, 2.95], [4.92, 6.18, 5.24], [4.44, 6.84, 2.75], [11.26, 10.52, 1.8], [10.18, 6.65, 8.97], [7.45, 4.03, 1.04], [7.61, 8.92, 10.58], [0.51, 2.1, 10.89], [0.81, 4.34, 1.26], [6.91, 11.42, 10.59], [6.83, 7.31, 3.87], [7.37, 7.04, 0.9], [4.72, 9.9, 10.84], [1.83, 6.4, 3.09], [3.65, 10.17, 4.91], [3.11, 1.66, 7.21], [7.04, 9.62, 4.98], [3.25, 10.54, 7.63], [8.79, 10.51, 0.85], [0.76, 0.97, 6.05], [2.74, 2.32, 4.75], [0.5, 8.09, 7.84], [6.68, 0.45, 2.47], [9.37, 9.25, 3.09], [1.29, 9.86, 5.65], [9.23, 0.49, 2.99], [0.93, 7.09, 10.16], [1.27, 3.49, 6.61], [5.51, 10.95, 6.5], [0.13, 7.87, 1.69], [0.86, 5.59, 8.18], [2.2, 2.05, 2.12], [2.25, 0.9, 9.53], [5.54, 7.55, 10.66], [8.58, 4.42, 8.79], [10.85, 3.37, 8.52], [8.98, 7.96, 5.38], [5.4, 9.05, 8.59], [3.3, 8.17, 9.83], [8.91, 1.7, 8.16], [1.9, 3.35, 9.1], [4.81, 0.71, 0.54], [1.66, 9.27, 0.23], [4.36, 8.33, 6.35], [7.47, 0.74, 5.02], [6.18, 4.87, 3.28], [7.67, 6.63, 9.8], [10.89, 10.95, 7.62], [4.18, 0.76, 3.13], [4.78, 6.24, 7.78], [8.04, 10.71, 7.19], [2.94, 2.81, 11.13], [3.45, 4.68, 1.8], [9.6, 5.29, 11.09], [11.26, 7.8, 4.27], [10.76, 5.61, 2.78], [6.67, 7.41, 6.5], [2.76, 6.94, 0.66], [10.36, 10.29, 5.18]], "P": [[5.14, 6.99, 6.59], [4.77, 8.68, 9.85], [0.28, 6.95, 8.72], [11.23, 4.13, 2.48], [1.79, 2.24, 10.2], [7.11, 7.51, 10.98]], "Si": [[9.01, 5.73, 9.64], [2.17, 10.13, 4.31], [7.03, 10.91, 5.95], [1.94, 2.09, 6.14], [6.71, 3.62, 2.43], [3.1, 6.25, 2.09], [9.36, 2.98, 9.02], [2.72, 1.37, 3.46], [0.82, 3.97, 8.06], [9.67, 10.57, 2.19], [3.38, 0.57, 8.36], [5.3, 11.43, 10.62], [7.8, 1.08, 3.47], [5.6, 6.29, 3.74], [0.3, 6.91, 3.0], [2.13, 7.88, 10.95], [4.22, 9.96, 6.43], [0.9, 9.31, 1.67], [10.03, 8.84, 4.52], [8.17, 10.43, 10.82], [7.39, 8.07, 5.18], [0.13, 10.89, 6.14], [5.27, 1.13, 2.02]]}}, "density": {"method": "The volume that VASP's r²SCAN+rVV10 gave after the learned potential's quench.", "known_error": "It was 4% from the measured density (root mean square) in 45 oxide glasses and dense films.", "g_per_cm3": 2.36}, "thermal_conductivity": {"method": "Calculated by the harmonic theory of Allen and Feldman, in r²SCAN+rVV10 without spin, by our plane-wave PAW DFT code. That relaxed the cell's atoms again at its volume, to 0.003 eV/Å, and found its force constants by perturbation theory, at 500 eV and Γ. They were interpolated to 4×4×4 wavevectors, with the long-ranged forces of the Born charges. A mode's diffusivity sums its couplings to the others by the heat flux, and we gave that sum's delta function a Gaussian's standard deviation of 1.5 meV, which is four spacings of the lower half of the modes. The modes have Bose–Einstein statistics, and the structure is frozen at every temperature. Anharmonicity, the long free paths of sound waves, any electrons' heat and a film's interfaces are left out.", "known_error": "It usually reads low, and it failed its check on films. For about 55 bulk oxide glasses at room temperature, it gave a median 0.8 of the measured value, and 0.65 to 1.1 for eight in ten. About a quarter of those were measured as diffusivities, which we multiplied by our own heat capacities. For 19 oxide and nitride films the median was 0.8 too, but that range was 0.5 to 1.6, and it predicted the changes between one laboratory's films no better than assuming none. In–Zn and In–Ga–Zn oxides read 0.45 to 0.75, and no oxide of Hf or Zr could be checked. Other temperatures are nearly unchecked, and the cold values can be much lower still, as Si₃N₄'s was at 100 K.", "at_300_k_w_per_m_k": 0.742, "along_x_y_and_z_at_300_k_w_per_m_k": [0.775, 0.706, 0.744], "by_temperature_w_per_m_k": {"100 K": 0.392, "150 K": 0.529, "200 K": 0.622, "250 K": 0.69, "300 K": 0.742, "400 K": 0.815, "500 K": 0.862, "600 K": 0.893}}, "dielectric_response": {"method": "Perturbation theory in r²SCAN+rVV10 by our DFT code, on a shifted 2×2×2 mesh, with the ions' part from the harmonic modes at Γ. One soft mode can dominate that part in a cell.", "known_error": "These weren't themselves checked against measurements. In 356 oxide cells both constants were a median 2% above those of a method in VASP, whose static constant erred by about 25% against measured oxides. That one was 1.6 to 1.8 times too high for five of nine films with much La or Zr, and only 0.4 to 0.6 of the four highest measured constants, those of Nb₂O₅, SrTa₂O₆, LaLuO₃ and a bismuth borate.", "electronic_dielectric_constant": 2.18, "static_dielectric_constant": 4.08, "mean_born_charges_e": {"Ge": 3.21, "O": -1.56, "P": 3.36, "Si": 3.24}}, "run_times": ["r²SCAN+rVV10 relaxation, perturbation theory with a field and Allen–Feldman sums in our DFT code (99 atoms): 447 s on 16 vCPUs (AMD EPYC)."]}